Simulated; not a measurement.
{"formula": "MnSb2S4", "space_group": "Pnma", "property": "infrared spectrum", "method": {"name": "r²SCAN, from the harmonic vibrations at Γ and the Born charges, with those charges from Berry phases, and with the electronic permittivity in PBEsol+U (U = 3.9 eV on Mn)", "program": "dft", "known_error": "In our tests of r²SCAN on 200 measured infrared and Raman lines of 41 crystals, half of the frequencies were within 1.6% and nine in ten within 7%, soft ones worst, but no intensity was compared with a measurement; none of those tests was on a magnet."}, "notes": ["By symmetry, the optical modes are 14Ag + 7B1g + 14B2g + 7B3g, seen in Raman spectra alone; 13B1u + 6B2u + 13B3u, seen in infrared spectra alone; and 7Au, seen in neither.", "Only a few kinds of bond are examined in naming a mode's motion, so it may also stretch others.", "The magnetic order has less symmetry than the atoms, and the modes are averaged over its domains, so any splitting that it causes is left out.", "The lines are at their harmonic, transverse frequencies. Stability away from Γ wasn't calculated. Intensities are areas, averaged over directions and for a mole of the formula as it's written. A relative one has the largest as 100, and is null where symmetry forbids the line. Brackets give the direction of the field that is absorbed. Only the main shares of the kinetic energy are given.", "The values leave out spin–orbit coupling.", "The remaining notes are on the crystal's structure and ground state.", "A real form can lie above another if it is made at high pressure or temperature. DFT can also misrank two forms, as r²SCAN puts rutile above anatase, and hcp Co above bcc.", "A non-collinear magnetic order, of which none was calculated, may be lower.", "r²SCAN can choose the wrong magnetic order, or give one to a crystal that really has none."], "caution": "Some of these results are doubtful; see the notes after them.", "values": {"infrared_active_lines": 32, "strongest_line_cm-1": 109, "its_intensity_km_per_mol": 1111, "total_intensity_km_per_mol": 4039, "highest_polar_longitudinal_frequency_cm-1": 352, "lines": [{"frequency_cm-1": 35, "symmetry": "Au", "relative_intensity": null, "raman_active": false, "kinetic_energy": "Sb 73%, S 17%"}, {"frequency_cm-1": 38, "symmetry": "Ag", "relative_intensity": null, "raman_active": true, "kinetic_energy": "Sb 59%, S 23%, Mn 17%"}, {"frequency_cm-1": 38, "symmetry": "B1u (∥ c)", "relative_intensity": 0, "raman_active": false, "kinetic_energy": "Sb 58%, S 32%"}, {"frequency_cm-1": 39, "symmetry": "B1g", "relative_intensity": null, "raman_active": true, "kinetic_energy": "Sb 85%"}, {"frequency_cm-1": 43, "symmetry": "B3g", "relative_intensity": null, "raman_active": true, "kinetic_energy": "Sb 95%"}, {"frequency_cm-1": 47, "symmetry": "B3u (∥ a)", "relative_intensity": 2, "raman_active": false, "kinetic_energy": "Sb 60%, S 27%"}, {"frequency_cm-1": 48, "symmetry": "B1g", "relative_intensity": null, "raman_active": true, "kinetic_energy": "Sb 77%"}, {"frequency_cm-1": 48, "symmetry": "B2g", "relative_intensity": null, "raman_active": true, "kinetic_energy": "Sb 65%, S 22%"}, {"frequency_cm-1": 54, "symmetry": "B2u (∥ b)", "relative_intensity": 4, "raman_active": false, "kinetic_energy": "Sb 90%"}, {"frequency_cm-1": 55, "symmetry": "B3g", "relative_intensity": null, "raman_active": true, "kinetic_energy": "Sb 72%, S 17%"}, {"frequency_cm-1": 56, "symmetry": "B3u (∥ a)", "relative_intensity": 1, "raman_active": false, "kinetic_energy": "Sb 67%, S 27%"}, {"frequency_cm-1": 56, "symmetry": "Ag", "relative_intensity": null, "raman_active": true, "kinetic_energy": "Sb 45%, S 38%, Mn 17%"}, {"frequency_cm-1": 57, "symmetry": "Au", "relative_intensity": null, "raman_active": false, "kinetic_energy": "Sb 85%"}, {"frequency_cm-1": 61, "symmetry": "B1u (∥ c)", "relative_intensity": 0, "raman_active": false, "kinetic_energy": "Sb 73%, S 17%"}, {"frequency_cm-1": 70, "symmetry": "B2g", "relative_intensity": null, "raman_active": true, "kinetic_energy": "Sb 61%, S 25%"}, {"frequency_cm-1": 75, "symmetry": "B3u (∥ a)", "relative_intensity": 0, "raman_active": false, "kinetic_energy": "Sb 78%, S 16%"}, {"frequency_cm-1": 75, "symmetry": "Ag", "relative_intensity": null, "raman_active": true, "kinetic_energy": "Sb 81%, S 18%"}, {"frequency_cm-1": 81, "symmetry": "B3g", "relative_intensity": null, "raman_active": true, "kinetic_energy": "Mn 64%, S 22%"}, {"frequency_cm-1": 83, "symmetry": "Au", "relative_intensity": null, "raman_active": false, "kinetic_energy": "Mn 60%, S 22%, Sb 19%"}, {"frequency_cm-1": 83, "symmetry": "B2u (∥ b)", "relative_intensity": 12, "raman_active": false, "kinetic_energy": "Mn 49%, Sb 30%, S 21%"}, {"frequency_cm-1": 84, "symmetry": "B1g", "relative_intensity": null, "raman_active": true, "kinetic_energy": "Mn 63%, S 18%, Sb 18%"}, {"frequency_cm-1": 90, "symmetry": "B1u (∥ c)", "relative_intensity": 2, "raman_active": false, "kinetic_energy": "Sb 67%, S 25%"}, {"frequency_cm-1": 91, "symmetry": "B2g", "relative_intensity": null, "raman_active": true, "kinetic_energy": "Sb 79%, S 20%"}, {"frequency_cm-1": 91, "symmetry": "Ag", "relative_intensity": null, "raman_active": true, "kinetic_energy": "Sb 64%, Mn 21%"}, {"frequency_cm-1": 94, "symmetry": "B2g", "relative_intensity": null, "raman_active": true, "kinetic_energy": "Sb 60%, Mn 21%, S 19%"}, {"frequency_cm-1": 109, "symmetry": "B1u (∥ c)", "relative_intensity": 0, "raman_active": false, "kinetic_energy": "S 53%, Sb 31%, Mn 15%"}, {"frequency_cm-1": 109, "symmetry": "Au", "relative_intensity": null, "raman_active": false, "kinetic_energy": "S 87%", "motion": "stretches Mn–S"}, {"frequency_cm-1": 109, "symmetry": "B2u (∥ b)", "relative_intensity": 100, "raman_active": false, "kinetic_energy": "S 81%", "motion": "stretches Mn–S"}, {"frequency_cm-1": 114, "symmetry": "Ag", "relative_intensity": null, "raman_active": true, "kinetic_energy": "S 55%, Sb 32%"}, {"frequency_cm-1": 115, "symmetry": "B2g", "relative_intensity": null, "raman_active": true, "kinetic_energy": "S 47%, Sb 29%, Mn 24%"}, {"frequency_cm-1": 116, "symmetry": "B3u (∥ a)", "relative_intensity": 6, "raman_active": false, "kinetic_energy": "S 75%, Sb 18%"}, {"frequency_cm-1": 129, "symmetry": "Ag", "relative_intensity": null, "raman_active": true, "kinetic_energy": "Mn 35%, S 33%, Sb 32%"}, {"frequency_cm-1": 129, "symmetry": "B2g", "relative_intensity": null, "raman_active": true, "kinetic_energy": "S 78%, Mn 19%"}, {"frequency_cm-1": 129, "symmetry": "B3u (∥ a)", "relative_intensity": 0, "raman_active": false, "kinetic_energy": "Mn 59%, Sb 22%, S 19%"}, {"frequency_cm-1": 131, "symmetry": "B3u (∥ a)", "relative_intensity": 17, "raman_active": false, "kinetic_energy": "S 51%, Mn 38%"}, {"frequency_cm-1": 132, "symmetry": "B1u (∥ c)", "relative_intensity": 2, "raman_active": false, "kinetic_energy": "Mn 53%, S 29%, Sb 18%"}, {"frequency_cm-1": 136, "symmetry": "B2g", "relative_intensity": null, "raman_active": true, "kinetic_energy": "Sb 39%, Mn 34%, S 28%"}, {"frequency_cm-1": 149, "symmetry": "B1u (∥ c)", "relative_intensity": 1, "raman_active": false, "kinetic_energy": "S 60%, Mn 31%"}, {"frequency_cm-1": 151, "symmetry": "Ag", "relative_intensity": null, "raman_active": true, "kinetic_energy": "S 64%, Sb 19%, Mn 18%"}, {"frequency_cm-1": 176, "symmetry": "B3g", "relative_intensity": null, "raman_active": true, "kinetic_energy": "S 96%"}, {"frequency_cm-1": 179, "symmetry": "B1g", "relative_intensity": null, "raman_active": true, "kinetic_energy": "S 98%", "motion": "stretches Mn–S"}, {"frequency_cm-1": 187, "symmetry": "Ag", "relative_intensity": null, "raman_active": true, "kinetic_energy": "S 56%, Mn 40%", "motion": "stretches Mn–S"}, {"frequency_cm-1": 187, "symmetry": "B2g", "relative_intensity": null, "raman_active": true, "kinetic_energy": "S 64%, Mn 31%", "motion": "stretches Mn–S"}, {"frequency_cm-1": 189, "symmetry": "B1u (∥ c)", "relative_intensity": 11, "raman_active": false, "kinetic_energy": "S 64%, Mn 20%, Sb 16%", "motion": "stretches Mn–S"}, {"frequency_cm-1": 196, "symmetry": "B2u (∥ b)", "relative_intensity": 46, "raman_active": false, "kinetic_energy": "S 78%, Mn 19%", "motion": "stretches Mn–S"}, {"frequency_cm-1": 199, "symmetry": "Au", "relative_intensity": null, "raman_active": false, "kinetic_energy": "S 80%, Mn 18%", "motion": "stretches Mn–S"}, {"frequency_cm-1": 204, "symmetry": "B3u (∥ a)", "relative_intensity": 25, "raman_active": false, "kinetic_energy": "S 72%, Mn 18%", "motion": "stretches Mn–S"}, {"frequency_cm-1": 206, "symmetry": "B1g", "relative_intensity": null, "raman_active": true, "kinetic_energy": "S 75%, Mn 23%", "motion": "stretches Mn–S"}, {"frequency_cm-1": 208, "symmetry": "B3g", "relative_intensity": null, "raman_active": true, "kinetic_energy": "S 78%, Mn 21%", "motion": "stretches Mn–S"}, {"frequency_cm-1": 216, "symmetry": "B1g", "relative_intensity": null, "raman_active": true, "kinetic_energy": "S 96%", "motion": "stretches Sb–S"}, {"frequency_cm-1": 217, "symmetry": "B3g", "relative_intensity": null, "raman_active": true, "kinetic_energy": "S 96%", "motion": "stretches Sb–S"}, {"frequency_cm-1": 218, "symmetry": "Au", "relative_intensity": null, "raman_active": false, "kinetic_energy": "S 92%", "motion": "stretches Sb–S and Mn–S"}, {"frequency_cm-1": 220, "symmetry": "B1u (∥ c)", "relative_intensity": 16, "raman_active": false, "kinetic_energy": "S 69%, Mn 30%", "motion": "stretches Mn–S"}, {"frequency_cm-1": 222, "symmetry": "B2u (∥ b)", "relative_intensity": 6, "raman_active": false, "kinetic_energy": "S 94%", "motion": "stretches Sb–S and Mn–S"}, {"frequency_cm-1": 227, "symmetry": "Ag", "relative_intensity": null, "raman_active": true, "kinetic_energy": "S 70%, Mn 26%", "motion": "stretches Mn–S"}, {"frequency_cm-1": 229, "symmetry": "B3u (∥ a)", "relative_intensity": 9, "raman_active": false, "kinetic_energy": "S 70%, Mn 24%", "motion": "stretches Mn–S"}, {"frequency_cm-1": 232, "symmetry": "B2g", "relative_intensity": null, "raman_active": true, "kinetic_energy": "S 72%, Mn 27%", "motion": "stretches Mn–S"}, {"frequency_cm-1": 242, "symmetry": "B3u (∥ a)", "relative_intensity": 16, "raman_active": false, "kinetic_energy": "S 80%", "motion": "stretches Mn–S"}, {"frequency_cm-1": 244, "symmetry": "B1u (∥ c)", "relative_intensity": 0, "raman_active": false, "kinetic_energy": "S 91%"}, {"frequency_cm-1": 246, "symmetry": "B1g", "relative_intensity": null, "raman_active": true, "kinetic_energy": "S 87%", "motion": "stretches Sb–S"}, {"frequency_cm-1": 246, "symmetry": "B3g", "relative_intensity": null, "raman_active": true, "kinetic_energy": "S 87%", "motion": "stretches Sb–S"}, {"frequency_cm-1": 247, "symmetry": "B2u (∥ b)", "relative_intensity": 20, "raman_active": false, "kinetic_energy": "S 87%", "motion": "stretches Sb–S"}, {"frequency_cm-1": 248, "symmetry": "B1u (∥ c)", "relative_intensity": 3, "raman_active": false, "kinetic_energy": "S 82%"}, {"frequency_cm-1": 249, "symmetry": "Ag", "relative_intensity": null, "raman_active": true, "kinetic_energy": "S 90%", "motion": "stretches Mn–S"}, {"frequency_cm-1": 249, "symmetry": "Au", "relative_intensity": null, "raman_active": false, "kinetic_energy": "S 88%", "motion": "stretches Sb–S"}, {"frequency_cm-1": 253, "symmetry": "B2g", "relative_intensity": null, "raman_active": true, "kinetic_energy": "S 91%", "motion": "stretches Mn–S"}, {"frequency_cm-1": 254, "symmetry": "B3u (∥ a)", "relative_intensity": 18, "raman_active": false, "kinetic_energy": "S 85%"}, {"frequency_cm-1": 271, "symmetry": "Ag", "relative_intensity": null, "raman_active": true, "kinetic_energy": "S 86%", "motion": "stretches Sb–S"}, {"frequency_cm-1": 279, "symmetry": "B2g", "relative_intensity": null, "raman_active": true, "kinetic_energy": "S 79%", "motion": "stretches Sb–S"}, {"frequency_cm-1": 299, "symmetry": "Ag", "relative_intensity": null, "raman_active": true, "kinetic_energy": "S 82%, Sb 17%", "motion": "stretches Sb–S"}, {"frequency_cm-1": 302, "symmetry": "B2g", "relative_intensity": null, "raman_active": true, "kinetic_energy": "S 88%", "motion": "stretches Sb–S"}, {"frequency_cm-1": 305, "symmetry": "B3u (∥ a)", "relative_intensity": 19, "raman_active": false, "kinetic_energy": "S 78%, Sb 21%", "motion": "stretches Sb–S"}, {"frequency_cm-1": 312, "symmetry": "Ag", "relative_intensity": null, "raman_active": true, "kinetic_energy": "S 86%", "motion": "stretches Sb–S"}, {"frequency_cm-1": 322, "symmetry": "B1u (∥ c)", "relative_intensity": 15, "raman_active": false, "kinetic_energy": "S 81%, Sb 16%", "motion": "stretches Sb–S"}, {"frequency_cm-1": 322, "symmetry": "B3u (∥ a)", "relative_intensity": 0, "raman_active": false, "kinetic_energy": "S 84%, Sb 16%", "motion": "stretches Sb–S"}, {"frequency_cm-1": 325, "symmetry": "B1u (∥ c)", "relative_intensity": 0, "raman_active": false, "kinetic_energy": "S 84%, Sb 16%", "motion": "stretches Sb–S"}, {"frequency_cm-1": 328, "symmetry": "B2g", "relative_intensity": null, "raman_active": true, "kinetic_energy": "S 84%", "motion": "stretches Sb–S"}, {"frequency_cm-1": 339, "symmetry": "B1u (∥ c)", "relative_intensity": 5, "raman_active": false, "kinetic_energy": "S 83%, Sb 17%", "motion": "stretches Sb–S"}, {"frequency_cm-1": 346, "symmetry": "Ag", "relative_intensity": null, "raman_active": true, "kinetic_energy": "S 86%", "motion": "stretches Sb–S"}, {"frequency_cm-1": 347, "symmetry": "B3u (∥ a)", "relative_intensity": 5, "raman_active": false, "kinetic_energy": "S 85%", "motion": "stretches Sb–S"}, {"frequency_cm-1": 350, "symmetry": "B2g", "relative_intensity": null, "raman_active": true, "kinetic_energy": "S 82%, Sb 16%", "motion": "stretches Sb–S"}]}, "structure": {"cell": {"a": 11.601, "b": 3.811, "c": 14.648}, "sites": [["Mn", "4c", 0.1838, 0.25, 0.1644], ["Sb", "4c", 0.0412, 0.25, 0.6183], ["Sb", "4c", 0.3583, 0.25, 0.4433], ["S", "4c", 0.0744, 0.25, 0.3149], ["S", "4c", 0.1964, 0.25, 0.7284], ["S", "4c", 0.2735, 0.25, 0.007], ["S", "4c", 0.4547, 0.25, 0.5948]], "relaxed_in": "r²SCAN", "starting_structure": "a measured one from the Crystallography Open Database"}, "ground_state": {"method": "r²SCAN", "program": "dft", "energy_above_hull_meV_per_atom": 12, "magnetic_order": "antiferromagnetic"}, "notes_on_the_results": {"notes": ["HSE06 gave no electronic permittivity. One of its runs stopped before its end. So PBEsol stood in for HSE06, with a U of 3.9 eV on Mn. In our tests PBEsol+U's value was 8 to 34% above HSE06's in seven magnets, and 81% in one with a narrow gap, so it doesn't compare well with another crystal's in HSE06.", "The Born charges, as means over directions and each element's atoms, are 2.66 for Mn, 3.82 for Sb and −2.58 for S. A line's dipole needn't follow from the mean Born charges, since their principal values run from 1.79 to 6.41 for Sb and from −4.63 to −0.93 for S.", "The remaining notes are on the crystal's structure and ground state.", "Another structure of this formula, one from the Materials Project in space group C2/m, lies 9 meV per atom below the crystal.", "Without a U, the gap in r²SCAN of a compound with moments on an open d shell can be several times too narrow."]}, "run_times": {"this_property": ["r²SCAN finite-difference Γ-point phonons with their ground state (56 atoms, 24 k-points, spin-polarised): 3.5 h on 16 vCPUs (Intel Xeon).", "r²SCAN single point with Berry-phase polarisation, 85 runs (56 atoms, 45 k-points, spin-polarised): 72 s to 4.0 min each on 16 vCPUs (AMD EPYC), summing to 4.4 h.", "HSE06 single point (56 atoms, 8 k-points, spin-polarised): 3.1 min on 16 vCPUs (AMD EPYC).", "HSE06 DFPT permittivity and Born charges with their ground state, unfinished (56 atoms, 8 k-points, spin-polarised): 20 h on 32 vCPUs (AMD EPYC).", "PBEsol+U single point (56 atoms, 12 k-points, spin-polarised): 35 s on 16 vCPUs (AMD EPYC).", "PBEsol+U single point (56 atoms, 30 k-points, spin-polarised): 48 s on 16 vCPUs (AMD EPYC).", "PBEsol+U single point with band energies, 3 runs (56 atoms, 30 k-points, spin-polarised): from 1.8 min (bands at 45 k-points) to 2.0 min (bands at 60 k-points) on 16 vCPUs (AMD EPYC), summing to 5.7 min.", "PBEsol+U DFPT permittivity and Born charges with their ground state (56 atoms, 24 k-points, further k-points of its own for the field's response, spin-polarised): 7.5 min on 16 vCPUs (AMD EPYC).", "Together these used 759 vCPU-hours."]}}